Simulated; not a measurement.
{"formula": "Cu3PS4", "space_group": "Pmn2_1", "property": "barrier to an ion's migration", "of": {"ion": "Cu", "charge": 1, "mechanism": "vacancy", "path": "the easiest"}, "method": {"name": "HSE06 in a supercell, on paths from nudged elastic bands in the learned potential PET-MAD", "program": "The DFT code, with UPET 0.3.1 and ASE 3.30 for the paths", "known_error": "In our tests on 21 barriers of charged defects in insulators, nearly all of them vacancies, HSE06 missed the measured one by 0.16 eV on average and was too low in 17, where r²SCAN missed by 0.13 eV."}, "notes": ["The barrier is the least energy, above the lowest form of one isolated vacancy, at which the hops that were found join into an endless path. The energy to make the vacancy, its binding to other defects, and zero-point motion are left out.", "The supercell has 64 atoms and repeats every 11.3 Å, with the crystal's lattice held. The vacancy is made by removing Cu⁺, against a uniform background charge, so no polaron goes with it. The lattice is r²SCAN's, and HSE06's own could give another barrier. The potential has no notion of charge, so its own energies may be those of another charge.", "The potential's own values and the size corrections come from structures that the learned potential PET-MAD relaxed and DFT didn't. The potential was trained on r²SCAN, and has no notion of charge.", "Each energy has its own size correction, for the strain between the defect and its periodic copies, which the potential finds in a cell of 256 atoms.", "HSE06 samples the supercell's whole zone with one special k-point.", "An element's sites are numbered in the order in which the structure lists them.", "Fixed settings of the search for hops, unless a run says otherwise: BFGS relaxes the defect's forms to 0.015 eV/Å or for 150 steps, whichever comes first. A band starts with 5 to 9 images between its ends, and has springs of 1 eV/Å² and the improved tangent. FIRE moves it to 0.3 eV/Å or for 25 steps, and then, with its top image climbing and looser limits for the others, to 0.04 eV/Å or for 80 steps. A band that passes a resting place is split there. A top image that hasn't settled is then moved on its own, by BFGS. A hop is given up if its ends relax to other places, if over 0.12 eV/Å is left on its top image, or if an atom jumps over 2.2 Å between images. In a larger cell BFGS relaxes each form and saddle to 0.01 eV/Å or for 110 steps, with a saddle kept from moving along its band. Any band still running 120 minutes into the search is stopped, and so is any relaxation at 180 minutes.", "Fixed settings of DFT's correction of a hop: it takes up to 10 quasi-Newton steps, which start from the potential's force constants and move no atom over 0.2 Å. They end once the next is predicted to change the energy by under 0.02 eV, or 0.06 after the last that is allowed, and that change is added. A saddle whose first forces reach 0.15 eV/Å (rms) is also tested by a step off it, if any step is left. HSE06 takes its own such steps after the semilocal functional's, from that one's geometry and force constants wherever it has settled the cell.", "The remaining notes are on the crystal's structure and ground state.", "r²SCAN puts Cu's and Ag's filled d levels too high, so such a compound's gap is typically 0.6 to 1.1 eV too narrow, and can close."], "caution": "Some of these results are doubtful; see the notes after them.", "structure": {"cell": {"a": 7.22, "b": 6.291, "c": 6.038}, "sites": [["Cu", "2a", 0, 0.1514, 0], ["Cu", "4b", 0.2471, 0.3248, 0.4924], ["P", "2a", 0, 0.8256, 0.5027], ["S", "2a", 0, 0.1355, 0.6231], ["S", "2a", 0, 0.8213, 0.158], ["S", "4b", 0.2372, 0.668, 0.6183]], "relaxed_in": "r²SCAN", "starting_structure": "a measured one from the Crystallography Open Database"}, "values": {"barrier_eV": 0.73, "path_crosses_the_crystal": "in the ac plane", "hops_calculated_in_DFT": [{"between": "Cu2 and Cu1", "length_Å": 3.51, "direction": "along ⟨120⟩", "saddle_above_the_lowest_form_eV": 0.61}, {"between": "Cu2 and Cu2", "length_Å": 3.65, "direction": "along a", "saddle_above_the_lowest_form_eV": 0.71}, {"between": "Cu2 and Cu1", "length_Å": 3.63, "saddle_above_the_lowest_form_eV": 0.73}, {"between": "Cu2 and Cu1", "length_Å": 3.71, "saddle_above_the_lowest_form_eV": 0.78}, {"between": "Cu2 and Cu2", "length_Å": 3.74, "saddle_above_the_lowest_form_eV": 0.79}, {"between": "Cu2 and Cu1", "length_Å": 3.77, "direction": "along ⟨120⟩", "saddle_above_the_lowest_form_eV": 0.82}], "energy_above_the_lowest_form_eV": {"Cu2": 0.0, "Cu1": 0.05}, "neighbours_of_the_moving_ion": {"at_the_limiting_saddle": "2 S at 2.13 to 2.19 Å, 1 more S at 2.57 Å and 1 P at 2.81 Å", "nearest_other_atom_there": "Cu at 3.01 Å", "nearest_S_there_had_they_not_moved": "1.84 to 2.03 Å", "nearest_S_when_it_is_on_its_lattice_site": "4 at 2.28 to 2.32 Å"}, "size_correction_in_the_barrier_eV": -0.01, "by_the_learned_potential_alone": {"barrier_eV": 0.72, "energies_along_the_limiting_hop_without_size_correction_eV": [0.01, 0.16, 0.35, 0.54, 0.68, 0.74, 0.54, 0.16, 0.0], "limiting_hop_bows_by_Å": 0.5}}, "ground_state": {"method": "r²SCAN", "program": "dft", "energy_above_hull_meV_per_atom": 0, "magnetic_order": "none"}, "notes_on_the_results": {"notes": ["As the potential relaxes it, without DFT, the vacancy is lowest at Cu1. It is 0.01 eV higher at Cu2.", "For comparison, r²SCAN by the DFT code puts the limiting saddle 0.80 eV above the same form of the vacancy, with the same correction for the cell's size, where HSE06 has 0.73. The semilocal functional's forces were already small for the vacancy and the saddle, which it left as the potential had relaxed them.", "On the vacancy as the potential had relaxed it, HSE06 found forces of 0.35 eV/Å (rms), and took 1 step, which moved atoms by up to 0.06 Å. On the saddle as the potential had relaxed it, HSE06 found forces of 0.35 eV/Å (rms), and took 1 step, which moved atoms by up to 0.07 Å.", "HSE06's barrier was sought only for the easiest path. In the semilocal functional, the easiest path takes 0.80 eV, and joining hops into one network in all three directions takes 0.82 eV, by a calculation that rests partly on structures which only the potential relaxed.", "In the supercell the potential has 0.74 eV for the saddle that limits its own easiest path, and on the same structures, with no atom moved, a second potential, PET-OMat, has 0.72 eV.", "The search follows a limited number of forms and hops, and can miss a lower path. Of 11 candidate hops, 9 were followed to a saddle."]}, "run_times": {"this_property": ["HSE06 single point, 24 runs: from 20 s (16 atoms, 3×3×3 k-mesh) to 72 s (63 atoms, 1 k-point, charged cell) on 16 vCPUs, summing to 20 min.", "r²SCAN single point, 12 runs: from 7 s (16 atoms, 3×3×3 k-mesh) to 42 s (63 atoms, 1 k-point, charged cell) on 4 vCPUs (Intel Xeon), summing to 5.4 min.", "The learned potential PET-MAD, relaxations and nudged elastic bands for a vacancy's hops (63 atoms, at least 9 paths, minima and saddles relaxed again with 255 atoms): 4.9 min on 16 vCPUs (Intel Xeon).", "The learned potential PET-MAD, finite-difference Hessian to precondition DFT's steps, 8 runs (63 atoms): 40 to 55 s each on 4 vCPUs (AMD EPYC), summing to 6.2 min.", "Together these used 7.3 vCPU-hours."]}}